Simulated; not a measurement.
{"formula": "BaGeO3", "space_group": "P2_12_12_1", "property": "core-level shift in X-ray photoemission", "of": {"line": "Ba 3d", "reference": "barium, in space group 229"}, "method": {"name": "r²SCAN without spin–orbit coupling, with a core electron taken out of one atom in a supercell of 80 atoms, and the valence electrons relaxed (ΔSCF). Our own script subtracts the reference crystal's result", "program": "VASP 6.6.1, with our DFT code and pydefect 0.10.1 for a charged supercell's images", "known_error": "In our tests on 16 lines of oxides with a gap, 11 shifts were 0.4 to 1.5 eV above the measured ones, by 1.1 on average, and the others, which were Ti's and those of the narrow-gap Bi₂O₂Se, were up to 0.8 below them."}, "notes": ["The hole leaves the supercell charged. The screening part includes a correction of +0.59 eV for its periodic images, with the electrons' permittivity of 3.1 that our DFT code gives in r²SCAN.", "Counted from the valence band's top, as the known error's measurements of such crystals are too, a shift tells as much of that top as of the atom's charge. Counted from the Fermi level, as most spectra are, the line would lie higher by up to that top's real distance from the conduction band. The top is r²SCAN's, whose error differs between kinds of state, so a small shift between two crystals with unlike tops may be the functional's.", "A positive shift is a higher binding energy than the reference's. The initial-state part is from the level's depth in the ground state, and the screening part is positive where the hole is screened less well than in the reference. Satellites, vibrations and surfaces are left out.", "The level's depth is from the crystal's own cell, and the screening part from two runs of the supercell with the same settings, with the hole and without. There the hole's atom is a species of its own, and the others may have softer PAW files.", "The reference was calculated at its measured structure.", "The remaining notes are on the crystal's structure and ground state.", "A real form can lie above another if it is made at high pressure or temperature. DFT can also misrank two forms, as r²SCAN puts rutile above anatase, and hcp Co above bcc.", "The gap in r²SCAN is typically 20 to 30% too narrow, by our tests."], "values": {"binding_energy_from_the_valence_band_top_eV": 777.9, "binding_energy_shift_eV": -2.6, "initial_state_part_eV": -4.87, "screening_part_eV": 2.27, "counted_from": "the valence band's top", "reference_counted_from": "the Fermi level"}, "structure": {"cell": {"a": 4.625, "b": 5.733, "c": 12.88}, "sites": [["Ba", "4a", 0.2239, 0.1832, 0.3606], ["Ge", "4a", 0.1745, 0.8072, 0.5761], ["O", "4a", 0.2096, 0.2864, 0.9491], ["O", "4a", 0.2371, 0.1025, 0.5884], ["O", "4a", 0.2446, 0.6154, 0.6757]], "relaxed_in": "r²SCAN", "starting_structure": "a calculated one from the Materials Project"}, "ground_state": {"method": "r²SCAN", "program": "our DFT code", "energy_above_hull_meV_per_atom": 15, "magnetic_order": "none"}, "notes_on_the_results": {"notes": ["The remaining notes are on the crystal's structure and ground state.", "The crystal lies 15 meV per atom above another structure of this formula, one from OQMD in space group C2/c."]}, "run_times": {"this_property": ["Our DFT code, r²SCAN DFPT permittivity and Born charges with their ground state (20 atoms, 24 k-points, 6×6×6 k-mesh for the field's response in a reduced basis): 5.8 min on 16 vCPUs (AMD EPYC).", "pydefect, image-charge correction: 3 s on 4 vCPUs (AMD EPYC).", "Its runs, timed or not, include those on its reference."]}}